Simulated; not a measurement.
{"formula": "Y3Pt4In4", "space_group": "Immm", "property": "Bader charges", "method": {"name": "r²SCAN, with Bader's analysis of the density", "program": "our DFT code", "known_error": "In our tests on over 100 crystals, our DFT code's and VASP's mean charges of an element differed by 0.01 e in the median, and by about 0.3 e at most, in perchlorates, where our DFT code's match a calculation with all the electrons."}, "notes": ["Sites are numbered by element in the order of the structure's list, and are given only where an element's atoms differ by 0.05 e or more.", "A Bader charge is not an oxidation state: in a salt it's usually smaller, and in an alloy it also counts how the atoms share the space.", "Our own script averages the atoms' charges, and gives any maximum of the density on a bond between two like atoms of a non-metal or metalloid to those atoms.", "Electrons between the atoms, as in an electride, count as an atom's unless the density has a maximum there.", "The values leave out spin–orbit coupling."], "structure": {"cell": {"a": 3.84, "b": 7.951, "c": 15.63}, "sites": [["Y", "2a", 0, 0, 0], ["Y", "4j", 0.5, 0, 0.3898], ["Pt", "4h", 0, 0.2004, 0.5], ["Pt", "4i", 0, 0, 0.2397], ["In", "8l", 0, 0.3039, 0.3322]], "relaxed_in": "r²SCAN", "starting_structure": "a calculated one from the Alexandria database"}, "values": {"mean_charges_e": {"Y": 1.78, "Pt": -1.68, "In": 0.35}, "charges_of_unlike_sites_e": {"Pt1": -1.79, "Pt2": -1.57}, "mean_basin_volumes_Å3": {"Y": 15.7, "Pt": 27.7, "In": 20.2}}, "ground_state": {"method": "r²SCAN", "program": "our DFT code", "energy_above_hull_meV_per_atom": 60, "magnetic_order": "none"}, "run_times": {"this_property": ["Our DFT code, r²SCAN single point with Bader charges (11 atoms, 400 k-points): 58 s on 4 vCPUs (AMD EPYC)."]}}